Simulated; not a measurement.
{"formula": "PdGe", "space_group": "Pnma", "property": "relaxed structure and ground state", "method": {"name": "r²SCANh", "program": "dft", "in_general": "The crystal is relaxed with density functional theory in a plane-wave PAW code, using r²SCANh, a hybrid of r²SCAN with a tenth of exact exchange, with spin. DFT starts from a learned potential's guess (PET-MAD or PET-OMat) where that lies near the starting structure, and from the starting structure too where the guess goes far. A few collinear magnetic orders are tried wherever a moment survives, and the relaxation keeps the starting symmetry unless such an order lowers it. All this is at 0 K, for perfectly ordered crystals, without zero-point energy, spin–orbit coupling, a Hubbard U or long-range dispersion forces. Here r²SCAN relaxes each crystal first and searches its magnetic orders. r²SCANh then relaxes it again on a coarser k-mesh, and its energy is corrected to the usual mesh by the change that r²SCAN shows between the two. That leaves an error of about 2 meV per atom in an insulator, and up to 20 in a metal. Where both functionals give a crystal no moments and a gap of over 0.15 eV, and r²SCAN shows that the coarser mesh displaces its structure, that is corrected in the same way."}, "notes": ["r²SCANh began from r²SCAN's result, and ran on a coarser k-mesh. Its energy is corrected to the usual mesh by the change that r²SCAN shows between the two, which in a metal leaves it uncertain by 5 to 20 meV per atom."], "values": {"volume_Å3_per_atom": 15.96, "density_g_per_cm3": 9.31, "formation_energy_eV_per_atom": -0.462, "band_gap_eV": 0.0, "magnetic_order": "none"}, "structure": {"cell": {"a": 5.747, "b": 3.567, "c": 6.229}, "sites": [["Pd", "4c", 0.0036, 0.25, 0.1902], ["Ge", "4c", 0.1846, 0.25, 0.5789]], "relaxed_in": "r²SCANh", "starting_structure": "a measured one from the Crystallography Open Database", "before_relaxation": {"space_group": "Pnma", "cell": {"a": 5.782, "b": 3.481, "c": 6.259}, "sites": [["Pd", "4c", 0.005, 0.25, 0.188], ["Ge", "4c", 0.19, 0.25, 0.575]]}}, "measured": ["Measured at an unlisted temperature: a = 5.782 Å, b = 3.481 Å and c = 6.259 Å (Zeitschrift für Metallkunde 41, 358, 1950; COD 1541126). The relaxed volume is 1.4% larger. In the measured cell, the relaxed fractional coordinates put every atom within 0.04 Å of its measured place."], "notes_on_the_results": {"notes": ["Relaxed PdGe: space group Pnma, 8 atoms in the primitive cell, 15.96 Å³ per atom, 9.31 g/cm³", "Neighbours: Pd has 6 Ge at 2.48 to 2.64 Å and 4 Pd at 2.97 Å. Ge has 6 Pd at 2.48 to 2.64 Å and 2 Ge at 2.94 Å.", "Formation energy: −0.462 eV per atom, from fcc Pd (space group Fm-3m, ferromagnetic in the lowest state that our search found in r²SCANh, unlike the real metal) and Ge (space group Fd-3m).", "Magnetism: no moments. No lower state with moments came from a search in r²SCAN, or from a start with high spins in r²SCANh.", "r²SCAN had relaxed the crystal to 16.14 Å³ per atom.", "Band gap (r²SCANh): none, so it is a metal."]}, "run_times": {"this_calculation": ["r²SCAN single point, 7 runs (8 atoms): from 7 s (108 k-points) to 37 s (672 k-points) on 4 vCPUs, summing to 2.4 min.", "r²SCAN relaxation, 2 runs (8 atoms, 5 steps): 9 s (320 k-points) and 11 s (672 k-points) on 16 vCPUs (AMD EPYC).", "r²SCANh single point, 3 runs (8 atoms, 108 k-points): from 33 s to 96 s (spin-polarised) on 16 vCPUs, summing to 3.3 min.", "r²SCANh relaxation (8 atoms, 108 k-points, 4 steps): 1.9 min on 16 vCPUs (AMD EPYC).", "Together these used 99 vCPU-minutes."]}}